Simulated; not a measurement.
{"molecule": "B2(OH)4", "what": "The cross section and rate for the ionisation of tetrahydroxydiboron by electrons, with its polarisability, in the gas", "formula": "H4B2O4", "smiles": "OB(O)B(O)O", "about": "Each species is calculated as one molecule in vacuum, in its lowest form found. Molecules are chosen to fill series, and some have never been made.", "series": ["The ions of the diboron compounds B2X4, in the gas"], "method": {"structure": "The lowest form found of the neutral, a singlet, from starts that the learned potential OrbMol-v2 proposed. It was relaxed in ωB97X-D3(BJ), in PySCF.", "cross_section": "The binary-encounter-Bethe (BEB) model of Kim and Rudd (Phys. Rev. A 50, 3954), a formula with no fitted constant, on the binding and kinetic energies of Hartree–Fock orbitals from PySCF 2.15.1. Those are in def2-TZVP. The level with the largest share (99%) of the orbital that ωB97X-D3(BJ)'s ion lacks is moved to ωB97M-V's vertical ionisation energy, as is any that lies above that, and the others keep Hartree–Fock's energies, which are often too deep. The rates depend strongly on those levels, so they're rougher than the peak. It's the total over all the ions that a collision gives, but leaves out excitation followed by autoionisation. Orbitals of like energies are listed together.", "on_G₀W₀'s_levels": "The same sum, on ωB97X-D3(BJ)'s orbitals in that basis, with their binding energies from PySCF's G₀W₀ (density-fitted, by analytic continuation), and with no level moved. Each estimates a band of the photoelectron spectrum, without spin–orbit coupling, though beyond about 20 eV a real band often breaks up into satellites. Levels that DFT puts deeper than 40 eV only keep DFT's energies, and are marked so. A level's make-up is Löwdin's, in the free atoms' orbitals.", "dipole_and_polarisability": "ωB97M-V without its VV10 term, in PySCF, with all electrons in x2c-TZVPPall and diffuse functions. The polarisability is the electronic part alone, from the dipole in small static fields."}, "checks_against_measurements": ["On 13 measured peak cross sections of main-group molecules (etchants, CO2 and halides of Si, Ga, Ge and Sn), BEB on Hartree–Fock's levels is off by a mean of 1.54 Å² (20.6%), and it misses the limits that were set beforehand (20% in values, 50% in their differences, and 85% of those with the right sign). Its mean signed error is -9.8%, and its largest is 3.71 Å². Its differences between related molecules are 38% off, and 10 of the 11 that are clearly not zero have the right sign. On those 13, BEB on G₀W₀'s levels is off by 22.7%, and misses the limits too. On 7 more (alcohols, oxides of nitrogen and C2H2), which are too few to judge, the two are off by 12.5% and 20.6%, or 16.1% and 19.5% with a rough value for SiMe4.", "The rates, and the cross sections away from the peak, aren't checked.", "On 240 measured photoelectron bands up to 20 eV, of 50 small closed-shell molecules with no metal (matched in order), G₀W₀ is off by a mean of 0.24 eV (1.6%) and at most 1.0 eV, which passes the limit of 3% that was set beforehand. On 58 measured first bands of closed shells, many with heavy atoms, G₀W₀ is off by a mean of 0.15 eV (1.3%) and at most 0.5 eV, which passes the limit of 3% that was set beforehand. Radicals' aren't checked.", "On 16 measured polarisabilities (of hydrides, halides, three metallocenes and OsO4), ωB97M-V is off by a mean of 0.31 Å³ (3.6%), which passes the limit of 6% that was set beforehand, as do its trends. Its mean signed error is -2.2%, and its largest is 0.93 Å³. Its differences between related molecules are 11% off, and 23 of the 23 that are clearly not zero have the right sign."], "vertical_ionisation_energy_eV": {"ωB97M-V": 10.91, "PBE0-D3(BJ)": 10.66, "r²SCAN-D4": 10.37, "B2GP-PLYP-D3(BJ)": 10.87, "CCSD(T)": 11.04}, "Hartree–Fock_orbitals_[binding_eV,kinetic_eV,electrons]": [[12.1, 45.9, 2, "moved to the ionisation energy"], [13.7, 61.6, 4], [15.3, 53.7, 2], [15.4, 63.5, 4], [15.8, 49.9, 2], [16.2, 60.3, 2], [17.0, 54.5, 2], [19.7, 51.8, 2], [20.1, 48.8, 2], [20.7, 53.1, 2], [21.3, 49.4, 2], [36.6, 74.4, 4], [37.6, 70.5, 4], [207.6, 296.6, 4], [559.7, 794.4, 8]], "BEB_cross_section_Å²": {"12 eV": 0.093, "15 eV": 0.465, "20 eV": 2.03, "30 eV": 5.19, "50 eV": 8.33, "70 eV": 9.47, "100 eV": 9.77, "200 eV": 8.42, "500 eV": 5.28, "1000 eV": 3.29}, "its_peak": {"eV": 95, "Å²": 9.78}, "BEB_rate_coefficient_for_Maxwellian_electrons_m³_per_s": {"kT = 2 eV": {"value": 7.9e-17, "with_the_methods'_highest_and_lowest_ionisation_energies": [7.5e-17, 1e-16]}, "kT = 3 eV": {"value": 8.7e-16, "with_the_methods'_highest_and_lowest_ionisation_energies": [8.5e-16, 9.9e-16]}, "kT = 5 eV": {"value": 7.5e-15, "with_the_methods'_highest_and_lowest_ionisation_energies": [7.4e-15, 8e-15]}, "kT = 10 eV": {"value": 5e-14, "with_the_methods'_highest_and_lowest_ionisation_energies": [5e-14, 5.2e-14]}}, "on_G₀W₀'s_levels": {"G₀W₀_levels_[binding_eV,kinetic_eV,electrons,make-up]": [[11.2, 49.2, 2, "42% O 2p, 29% B 2p"], [12.3, 63.4, 4, "100% O 2p"], [13.8, 53.6, 2, "84% O 2p"], [13.9, 65.2, 4, "88% O 2p"], [14.4, 48.1, 2, "74% O 2p, 24% B 2p"], [14.6, 61.4, 2, "86% O 2p"], [15.4, 53.7, 2, "65% O 2p, 21% B 2p"], [18.6, 51.8, 4, "70% O 2p"], [19.2, 54.0, 2, "72% O 2p"], [19.7, 50.1, 2, "61% O 2p, 21% B 2s"], [31.7, 75.2, 4, "71% O 2s"], [32.6, 70.9, 4, "67% O 2s"], [187.1, 296.1, 4, "99% B 1s", "DFT's"], [523.2, 793.8, 8, "100% O 1s", "DFT's"]], "BEB_cross_section_Å²": {"12 eV": 0.0645, "15 eV": 0.764, "20 eV": 2.83, "30 eV": 6.35, "50 eV": 9.78, "70 eV": 10.9, "100 eV": 11.1, "200 eV": 9.48, "500 eV": 5.89, "1000 eV": 3.65}, "its_peak": {"eV": 90, "Å²": 11.2}, "BEB_rate_coefficient_for_Maxwellian_electrons_m³_per_s": {"kT = 2 eV": 1.1e-16, "kT = 3 eV": 1.2e-15, "kT = 5 eV": 1e-14, "kT = 10 eV": 6.2e-14}, "agreement": "Its first level, at 11.16 eV, is 2% above ωB97M-V's vertical ionisation energy. Its peak is 14% above that on Hartree–Fock's levels, and its rate at kT = 3 eV is 39% above theirs."}, "in_ωB97M-V": {"dipole_moment_D": 0.0, "mean_polarisability_Å³": 6.76}, "atoms_in_ωB97X-D3(BJ)_Å": "O 0.000 0.000 0.000; B 0.292 -0.720 1.130; O 1.600 -0.782 1.537; B -0.997 -1.496 1.963; O -2.305 -1.434 1.557; O -0.704 -2.216 3.094; H 0.782 0.398 -0.399; H 1.702 -1.307 2.337; H -2.407 -0.908 0.758; H -1.486 -2.614 3.493", "run_times": ["ωB97X-D3(BJ) relaxations of a neutral species, with its vibrations, and its single points in four functionals and with spin–orbit coupling, and its ions at that structure, its Hartree–Fock orbitals and its dipole in small fields, in PySCF (10 atoms): 772 s on 4 vCPUs (AMD EPYC).", "ωB97X-D3(BJ) single points of a neutral and its cation, with the neutral's Hartree–Fock orbitals and G0W0 levels, in PySCF (10 atoms): 38 s on 4 vCPUs (AMD EPYC)."]}